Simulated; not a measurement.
{"formula": "SnMoO4", "space_group": "I4_1md", "property": "electronic permittivity and Born charges", "method": {"name": "HSE06 perturbation theory, with the ions held, on the structure from r²SCAN, in its magnetic order", "program": "dft", "known_error": "In our tests of HSE06 on 15 magnetic insulators, beside four in which it gave no value or didn't finish, the electronic permittivity was typically 6% from the measured one, and no crystal's mean error was much over 10%, except in two compounds of Eu, whose values were 20 and 51% too high, but no tested crystal had a moment on a 4d or 5d metal."}, "notes": ["HSE06, or a U, can also open a gap in a crystal that is really a metal, and an insulator's response then doesn't apply to it.", "The indices and the reflectance, at normal incidence, hold well below the gap and above the vibrations, and the polarisability is by Clausius and Mossotti's relation. A single permittivity is a mean over directions, and the single index and the reflectance follow from the mean electronic permittivity. The principal indices are listed lowest first, and the birefringence is their spread.", "Tensors have x along a and y in the plane of a and b, and a Born tensor is that of the atom at its site's listed position, with a row for each direction of the field. An element's sites are numbered in the structure's order.", "The structure's stability wasn't tested in HSE06.", "The remaining notes are on the crystal's structure and ground state.", "Without a U, r²SCAN can turn an insulating oxide or halide with moments into a metal.", "r²SCAN can give a metal moments that are too large, or that the real one lacks, and can choose the wrong order."], "caution": "Some of these results are doubtful; see the notes after them.", "values": {"electronic_permittivity": 6.7, "refractive_index": 2.59, "principal_refractive_indices": [2.444, 2.658, 2.658], "birefringence": 0.214, "reflectance_below_the_gap": 0.196, "electronic_polarisability_Å3_per_formula_unit": 11.1, "electronic_permittivity_tensor": [[7.07, 0, 0], [0, 7.07, 0], [0, 0, 5.97]], "born_charges_e": [{"site": "Sn", "mean": 4.47, "tensor": [[4.2, 0, 0], [0, 4.25, 0], [0, 0, 4.97]]}, {"site": "Mo", "mean": 5.54, "tensor": [[8.44, 0, 0], [0, 3.63, 0], [0, 0, 4.54]]}, {"site": "O1", "mean": -2.19, "tensor": [[-1.43, 0, 0], [0, -2.52, -0.01], [0, 0.55, -2.62]]}, {"site": "O2", "mean": -2.81, "tensor": [[-1.36, 0, 0], [0, -4.94, -0.58], [0, -0.37, -2.13]]}]}, "structure": {"cell": {"a": 6.639, "c": 6.411}, "sites": [["Sn", "4a", 0, 0, 0], ["Mo", "4a", 0, 0, 0.5002], ["O", "8b", 0, 0.1931, 0.2509], ["O", "8b", 0, 0.1977, 0.7454]], "relaxed_in": "r²SCAN", "starting_structure": "a calculated one, made by putting other elements into a structure from the Materials Project or the Crystallography Open Database and relaxing it with the learned potential PET-OMat"}, "ground_state": {"method": "r²SCAN", "program": "dft", "energy_above_hull_meV_per_atom": 72, "magnetic_order": "ferromagnetic"}, "notes_on_the_results": {"notes": ["The crystal has no gap in r²SCAN, and a separate run found one of 0.51 eV in HSE06. That gap is without spin–orbit coupling, which could narrow or close it.", "Where the gap without exact exchange is narrow or closed, as it is here, HSE06's electronic permittivity can be far off."]}, "run_times": {"this_property": ["HSE06 single point (12 atoms, 4×4×4 k-mesh, spin-polarised): 38 s on 16 vCPUs (AMD EPYC).", "HSE06 DFPT permittivity and Born charges with their ground state (12 atoms, 4×4×4 k-mesh, 6×6×6 k-mesh for the field's response in a reduced basis, 3×3×3 k-mesh for the exact exchange in that response, spin-polarised): 17 min on 32 vCPUs (AMD EPYC).", "Together these used 9.3 vCPU-hours."]}}